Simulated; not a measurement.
{"formula": "SrLaAgTe2S", "space_group": "Cmcm", "property": "Seebeck coefficient against doping and temperature", "of": {"carriers": "holes"}, "method": {"name": "Boltzmann equation at a constant relaxation time, on HSE06's bands with spin–orbit coupling, as our own script fitted them to its levels and r²SCAN's", "program": "The DFT code and BoltzTraP2 26.3.1", "known_error": "In our only tests with gaps over 1 eV in r²SCAN, on three oxides and TiCoSb, whose gaps reach 2.2 eV, it fell short of all 14 measured coefficients, typically by a third. Our checks add no k-points between the lines that a note describes, so a value can occasionally be off by several times what they show, above all where many bands cross near an edge, as in a supercell."}, "notes": ["Each mass is that of one parabolic band with as many holes and the same conductivity or Seebeck coefficient.", "The values without an axis are for grains of all orientations side by side.", "While one sign of carrier conducts, the coefficient depends on how the relaxation time changes with energy, and not on its length. The second set of values has scattering in proportion to the density of states, which in doped crystals missed measurements by more, nearly always falling short, and sometimes had the wrong sign.", "Doping only moves the Fermi level in the static crystal's bands, which is crude at 10²¹ per cm³. Phonon drag and polarons are left out, and whether the crystal can be so doped or so heated isn't calculated.", "The remaining notes are on the crystal's structure and ground state.", "r²SCAN+rVV10 puts Cu's and Ag's filled d levels too high, so such a compound's gap is typically 0.6 to 1.1 eV too narrow, and can close.", "With spin–orbit coupling a gap in r²SCAN+rVV10 is usually too narrow, so it needn't be nearer the real one than the gap without."], "values": {"net_doping_per_cm3": [1e+18, 1e+19, 1e+20, 1e+21], "seebeck_coefficient_microvolt_per_K": {"300 K": [413, 226, 103, 28], "600 K": [540, 346, 177, 61], "900 K": [613, 416, 231, 92]}, "seebeck_coefficient_with_scattering_by_density_of_states_microvolt_per_K": {"300 K": [343, 156, 37, -15], "600 K": [448, 254, 96, -8], "900 K": [517, 322, 144, 10]}, "seebeck_coefficient_by_axis_microvolt_per_K": {"a": {"300 K": [414, 228, 107, 22], "600 K": [544, 350, 180, 48], "900 K": [611, 415, 228, 76]}, "b": {"300 K": [427, 240, 112, 30], "600 K": [555, 360, 186, 63], "900 K": [623, 426, 238, 92]}, "c": {"300 K": [381, 190, 38, 111], "600 K": [471, 276, 106, 186], "900 K": [570, 376, 215, 212]}}, "conductivity_over_relaxation_time_1e18_per_ohm_m_s": {"300 K": [0.055, 0.53, 4.5, 31], "600 K": [0.047, 0.46, 4.3, 30], "900 K": [0.041, 0.4, 3.8, 27]}, "conductivity_over_relaxation_time_by_axis_1e18_per_ohm_m_s": {"a": {"300 K": [0.088, 0.86, 7.4, 52], "600 K": [0.077, 0.76, 7.2, 48], "900 K": [0.067, 0.67, 6.4, 43]}, "b": {"300 K": [0.051, 0.51, 5.0, 39], "600 K": [0.049, 0.49, 4.8, 37], "900 K": [0.045, 0.45, 4.4, 33]}, "c": {"300 K": [0.026, 0.24, 1.2, 3.0], "600 K": [0.015, 0.14, 0.88, 4.7], "900 K": [0.0095, 0.092, 0.73, 6.0]}}, "undoped_seebeck_coefficient_microvolt_per_K": {"600 K": -7, "900 K": -36}, "undoped_seebeck_coefficient_with_scattering_by_density_of_states_microvolt_per_K": {"600 K": -78, "900 K": -160}, "undoped_seebeck_coefficient_by_axis_microvolt_per_K": {"a": {"600 K": 13, "900 K": -43}, "b": {"600 K": 160, "900 K": 146}, "c": {"600 K": -430, "900 K": -431}}, "undoped_conductivity_over_relaxation_time_1e18_per_ohm_m_s": {"600 K": 6.6e-06, "900 K": 0.001}, "undoped_conductivity_over_relaxation_time_by_axis_1e18_per_ohm_m_s": {"a": {"600 K": 1.1e-05, "900 K": 0.0017}, "b": {"600 K": 6.2e-06, "900 K": 0.00094}, "c": {"600 K": 2.9e-06, "900 K": 0.0004}}, "undoped_carriers_of_each_sign_per_cm3": {"600 K": 69000000000000.0, "900 K": 1.2e+16}, "fermi_level_below_the_valence_band_top_eV": {"300 K": [-0.06, 0.01, 0.12, 0.38], "600 K": [-0.18, -0.06, 0.09, 0.36], "900 K": [-0.34, -0.16, 0.04, 0.33]}, "conductivity_mass_in_electron_masses": {"300 K": [0.51, 0.53, 0.62, 0.9], "600 K": [0.6, 0.61, 0.66, 0.94], "900 K": [0.69, 0.7, 0.73, 1.0]}, "seebeck_mass_in_electron_masses": {"300 K": [0.53, 0.56, 0.8, 0.94], "600 K": [0.72, 0.73, 0.84, 1.0], "900 K": [0.84, 0.85, 0.9, 1.1]}, "highest_power_factor_over_relaxation_time_1e10_W_per_m_K2_s": {"300 K": 5.6, "600 K": 15, "900 K": 25}, "doping_at_that_power_factor_per_cm3": {"300 K": 2e+20, "600 K": 2e+20, "900 K": 4e+20}, "seebeck_coefficient_at_that_power_factor_microvolt_per_K": {"300 K": 81, "600 K": 130, "900 K": 142}, "with_a_coefficient_of_at_least_100_microvolt_per_K": {"highest_power_factor_over_relaxation_time_1e10_W_per_m_K2_s": {"300 K": 4.9}, "doping_at_that_power_factor_per_cm3": {"300 K": 1e+20}, "seebeck_coefficient_at_that_power_factor_microvolt_per_K": {"300 K": 100}}, "gap_of_these_bands_eV": 1.36}, "structure": {"cell": {"a": 4.44, "b": 14.531, "c": 10.882}, "sites": [["Ag", "4c", 0, 0.4805, 0.25], ["Sr", "4c", 0, 0.7257, 0.25], ["La", "4a", 0, 0, 0], ["Te", "8f", 0, 0.3483, 0.0644], ["S", "4c", 0, 0.0779, 0.25]], "relaxed_in": "r²SCAN+rVV10", "starting_structure": "a calculated one from the Open Quantum Materials Database"}, "ground_state": {"method": "r²SCAN+rVV10", "program": "dft", "energy_above_hull_meV_per_atom": 58, "magnetic_order": "none"}, "notes_on_the_results": {"notes": ["The bands are r²SCAN's, corrected by a fit to HSE06's own levels at 48 k-points. Near the edges the fit misses a point that is left out of it by about 10 meV, on average.", "The bands have a gap of 1.36 eV, against a gap of 1.15 eV in r²SCAN with spin–orbit coupling. HSE06 places f bands only roughly, so these results would be unreliable if the narrow f bands of La lay near a band edge, which this calculation doesn't tell.", "Within 0.3 eV of their top, the valence bands have maxima at Γ (one valley).", "The sums count the calculated bands' states within 1.2 eV of the band edges, with BoltzTraP2's limit on the Fermi function's argument (fd._FD_XMAX) set to 60. For the second set, our script finds the mean squared velocity at each energy in bins of 0.005 meV, on up to eight randomly shifted k-meshes.", "BoltzTraP2 interpolated the bands from 333 k-points that symmetry leaves distinct, and misses further points near the edges by about 1 meV. The crystal's lattice planes lie up to 10.9 Å apart, so each k-point near a band edge was put on a line of 12 across the zone, at right angles to those planes. As a check, the sums were repeated with lines of half as many, and with a Fourier series that is smoother from one line to the next, each time with other random shifts. That changes the given tables of Seebeck coefficients and conductivities by 4% or less, with a coefficient's size taken as at least 86 μV/K and at most 500.", "The undoped values hang on the gap, and the coefficient above all on the assumption that electrons and holes have the same relaxation time. At 600 and 900 K they hold only for a perfect crystal, since a real one's defects can outnumber so few carriers. At 300 K so few carriers cross the gap that they aren't given.", "The highest power factor is sought among the dopings of 10¹⁷ to 10²¹ per cm³ that give the coefficient the carriers' own sign, and leave the Fermi level within 0.5 eV of the gap. At 300 K its coefficient is under 100 μV/K in size, so the carriers' own conduction of heat would leave a poor thermoelectric."]}, "run_times": {"this_property": ["r²SCAN single point, 2 runs (12 atoms): 10 s (45 k-points) and 20 s (120 k-points) on 4 vCPUs (AMD EPYC).", "r²SCAN single point with band energies (12 atoms, 45 k-points, bands at 52 k-points): 12 s on 16 vCPUs (AMD EPYC).", "r²SCAN single point with band energies (12 atoms, 45 k-points, bands at 13 k-points): 17 s on 4 vCPUs (AMD EPYC).", "r²SCAN+SOC single point with band energies, 6 runs (12 atoms, 45 k-points): from 16 s (bands at 7 k-points) to 64 s (bands at 48 k-points) on 16 vCPUs (Intel Xeon), summing to 4.2 min.", "Gaussian-process model of a hybrid's correction to the bands, 4 runs: 1 s each on 4 vCPUs (Intel Xeon), summing to 4 s.", "HSE06+SOC single point with band energies, 4 runs (12 atoms, 12 k-points, light settings): from 2.1 min (bands at 9 k-points) to 5.5 min (bands at 12 k-points) on 32 vCPUs (Intel Xeon), summing to 13 min.", "r²SCAN+SOC single point with band energies, 3 runs (12 atoms, 45 k-points, bands at 64 k-points): 79 s to 2.1 min each on 16 vCPUs (Intel Xeon), summing to 4.8 min.", "BoltzTraP2, band interpolation and Boltzmann transport, 3 runs (12 atoms, 8 bands): from 7 s (333 irreducible k-points) to 11 s (244 irreducible k-points) on 4 vCPUs (AMD EPYC), summing to 26 s.", "BoltzTraP2, band interpolation and search for valleys (12 atoms, 8 bands, 147 irreducible k-points): 3 s on 4 vCPUs (AMD EPYC).", "Together these used 9.4 vCPU-hours."]}}